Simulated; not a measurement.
{"formula": "AgCuF6", "space_group": "R-3", "property": "orbital make-up of the electronic states", "method": {"name": "r²SCAN, with Löwdin's projections of the states", "program": "our DFT code", "known_error": "In our tests on 61 crystals, our DFT code and VASP agreed within 0.05 eV on a centre and 1 point on a share nine times in ten, but another choice of orbitals often changes a share by 10 to 60% of itself, and typically moves a centre by 0.1 eV, or by 0.3 for an early metal's d and 0.7 for a metal's p."}, "notes": ["Our DFT code projects the states on free atoms' orbitals, made orthogonal by Löwdin's method, and our own script averages over energy, so counts and shares are approximate.", "A shell's centre is the mean energy of the middle 80% of its filled states, over all its element's atoms, and its marks are the means around their 10% and 90% points. Its count includes its share of the bonds, so a formally empty shell has one too.", "What a shell has below the lowest energy that is counted, as in the 2s bands of N, O and F, is left out, so its count can be short.", "Energies are from the valence-band top, and states are counted down to −12 eV. A shell may have gaps between its marks, so its centre is a mean and needn't be a level. Weight in a distant band can pull a mark far out, and the centre too.", "The shares of the highest filled and the lowest empty state are means over any states that are degenerate with them. Those within 0.3 eV can differ, since a flatter band nearby can outweigh that state.", "The rest of the states lies in shells that aren't named, such as most elements' outer s, or in no orbital, as between the atoms. Most metals' empty p shells aren't projected on, so their neighbours' counts and shares take in part of that weight.", "The remaining notes are on the crystal's structure and ground state.", "r²SCAN can choose the wrong magnetic order, or give one to a crystal that really has none."], "caution": "The crystal's structure or ground state is in some doubt; see the notes after the results.", "values": {"filled_shells": {"Ag 4d": {"electrons_per_atom": 8.8, "centre_eV": -3.54, "lower_mark_eV": -5.9, "upper_mark_eV": -0.8}, "Cu 3d": {"electrons_per_atom": 8.7, "centre_eV": -3.46, "lower_mark_eV": -5.7, "upper_mark_eV": -1.0}, "F 2p": {"electrons_per_atom": 5.6, "centre_eV": -2.57, "lower_mark_eV": -5.3, "upper_mark_eV": -0.9}}, "shares_within_0.3_eV_of_the_valence_band_top_percent": {"F 2p": 60, "Ag 4d": 33, "Cu 3d": 4, "the rest": 2}, "shares_within_0.3_eV_of_the_conduction_band_bottom_percent": {"F 2p": 47, "Ag 4d": 46, "Cu 3d": 4, "the rest": 3}, "shares_of_the_highest_filled_state_percent": {"F 2p": 61, "Ag 4d": 37, "the rest": 2}, "shares_of_the_lowest_empty_state_percent": {"Ag 4d": 51, "F 2p": 45, "the rest": 4}}, "structure": {"cell": {"a": 5.025, "c": 13.686}, "sites": [["Ag", "3a", 0, 0, 0], ["Cu", "3b", 0, 0, 0.5], ["F", "18f", 0.018, 0.3738, 0.246]], "relaxed_in": "r²SCAN", "starting_structure": "a calculated one from the Open Quantum Materials Database"}, "ground_state": {"method": "r²SCAN", "program": "our DFT code", "energy_above_hull_meV_per_atom": 1, "magnetic_order": "ferrimagnetic"}, "notes_on_the_results": {"notes": ["The remaining notes are on the crystal's structure and ground state.", "The crystal's relaxation began in space group P-1 with 8 atoms in the primitive cell, and ended within 0.03 Å of the higher symmetry of space group R-3.", "Without a U, the gap in r²SCAN of a compound with moments on an open d shell can be several times too narrow."]}, "run_times": {"this_property": ["Our DFT code, r²SCAN single point with density of states (8 atoms, 6×6×6 k-mesh, 14×14×14 k-mesh for the density of states, spin-polarised): 25 s on 16 vCPUs (AMD EPYC)."]}}